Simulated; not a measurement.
{"formula": "Ca2ZrSnN4", "space_group": "P2/m", "property": "electronic permittivity and Born charges", "method": {"name": "HSE06 perturbation theory, with the ions held, on the structure from r²SCAN", "program": "dft", "known_error": "In our tests of HSE06 on 19 crystals without moments, the electronic permittivity was typically 2% from the measured one, and at worst 35% too low."}, "notes": ["The indices and the reflectance, at normal incidence, hold well below the gap and above the vibrations, and the polarisability is by Clausius and Mossotti's relation. A single permittivity is a mean over directions, and the single index and the reflectance follow from the mean electronic permittivity. The principal indices are listed lowest first, and the birefringence is their spread.", "Tensors have x along a and y in the plane of a and b, and a Born tensor is that of the atom at its site's listed position, with a row for each direction of the field. An element's sites are numbered in the structure's order.", "The structure's stability wasn't tested in HSE06.", "The values leave out spin–orbit coupling.", "The remaining notes are on the crystal's structure and ground state.", "The gap in r²SCAN is typically 20 to 30% too narrow, by our tests."], "caution": "Some of these results are doubtful; see the notes after them.", "values": {"electronic_permittivity": 6.94, "refractive_index": 2.63, "principal_refractive_indices": [2.441, 2.699, 2.753], "birefringence": 0.312, "reflectance_below_the_gap": 0.202, "electronic_polarisability_Å3_per_formula_unit": 16.8, "electronic_permittivity_tensor": [[7.27, 0, 0.15], [0, 7.58, 0], [0.15, 0, 5.97]], "born_charges_e": [{"site": "Ca1", "mean": 2.55, "tensor": [[2.08, 0, 0.01], [0, 2.23, 0], [-0.08, 0, 3.32]]}, {"site": "Ca2", "mean": 2.56, "tensor": [[2.29, 0, 0.17], [0, 2.17, 0], [0.12, 0, 3.22]]}, {"site": "Zr", "mean": 5.31, "tensor": [[5.89, 0, 0.03], [0, 6.63, 0], [0.11, 0, 3.42]]}, {"site": "Sn", "mean": 4.01, "tensor": [[5.01, 0, -0.16], [0, 4.5, 0], [-0.02, 0, 2.52]]}, {"site": "N1", "mean": -3.81, "tensor": [[-3.75, 0, -0.26], [0, -4.39, 0], [-0.2, 0, -3.29]]}, {"site": "N2", "mean": -3.4, "tensor": [[-3.89, 0, 0.24], [0, -3.37, 0], [0.13, 0, -2.95]]}]}, "structure": {"cell": {"a": 5.753, "b": 3.295, "c": 5.936, "beta": 109.8}, "sites": [["Ca", "1a", 0, 0, 0], ["Ca", "1e", 0.5, 0.5, 0], ["Zr", "1f", 0, 0.5, 0.5], ["Sn", "1g", 0.5, 0, 0.5], ["N", "2m", 0.2312, 0, 0.7209], ["N", "2n", 0.2628, 0.5, 0.2844]], "relaxed_in": "r²SCAN", "starting_structure": "a calculated one from the Alexandria database"}, "ground_state": {"method": "r²SCAN", "program": "dft", "energy_above_hull_meV_per_atom": 51, "magnetic_order": "none"}, "notes_on_the_results": {"notes": ["Where the gap without exact exchange is narrow or closed, as it is here, HSE06's electronic permittivity can be far off."]}, "run_times": {"this_property": ["HSE06 single point (8 atoms, 48 k-points): 14 s on 16 vCPUs (Intel Xeon).", "HSE06 DFPT permittivity and Born charges with their ground state (8 atoms, 48 k-points, further k-points of its own for the field's response): 5.2 min on 16 vCPUs (Intel Xeon).", "Together these used 87 vCPU-minutes."]}}